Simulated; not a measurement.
{"molecule": "NbF4(NEtMe)", "what": "How (ethylmethylamido)tetrafluoroniobium ionises, takes up an electron and breaks into ions, in the gas", "formula": "C3H8F4NNb", "ligands": {"NEtMe": "ethylmethylamido"}, "about": "Each species is calculated as one molecule in vacuum, in its lowest form found. Molecules are chosen to fill series, and some have never been made.", "series": ["The ions of NbF4X, in the gas", "Ions by the loss of F from NbF4X, in the gas", "Ions by the loss of X from NbF4X, in the gas"], "method": {"program": "PySCF 2.15.1, with density fitting. Our own code converges most of its orbitals, by direct minimisation, moves the atoms, and does some of its sums in a faster order.", "structures": "Relaxed in ωB97X-D3(BJ) and def2-TZVP (def2-SVP on C and H past 12 atoms), with core potentials beyond Kr, and with diffuse s and p functions for an anion. Differences of its forces gave the harmonic vibrations. Hirshfeld's charges and spins rest on spherical, spin-restricted Hartree–Fock atoms in their ground configurations, with fractional fillings.", "search": "A neutral's shapes, conformers and spins were searched with the learned potential OrbMol-v2, and then with DFT. Each ion was relaxed in its likely spins, first in def2-SVP, from the neutral's structure, from forms that the potential proposed and, with up to 8 atoms, from stretched and bent ones. It's the lowest form that any start reached, even if its bonds changed. Other isomers weren't searched for, and may lie lower.", "energies": "Differences of single points on those structures, with all electrons and scalar relativity (X2C), in x2c-TZVPPall with diffuse s, p and d functions (on H, x2c-TZVPall with a diffuse s). Each electronic state is the lowest found in ωB97X-D3(BJ), and the other methods start from it. Open shells are unrestricted, and so is a singlet where that was found to lower it. The main method is ωB97M-V, whose VV10 term is added after convergence, and B2GP-PLYP is a double hybrid. Each species has the spin that is lowest in ωB97M-V, unless all three other functionals put another lower. PBE0, and r²SCAN more so, tend to spread a hole or an extra electron too widely, which makes such ions too stable. An anion counts only if it holds its electron, in ωB97M-V and at its own structure, since the energy of one that doesn't depends on the basis.", "shared_terms": "Every method's value includes the same spin–orbit shift, from two-component X2C with Boettger's screening, in a split-valence basis, with 30% exact and 70% non-collinear Slater exchange, whose spin part is scaled where a transition metal's spin would otherwise change. In tests that scaling itself lowered a state by up to 0.14 eV (2% of an ionisation energy), and which states had it isn't recorded. The shift can also miss much of a degenerate level's lowering, which matters most in small radicals of heavy metals. Adiabatic values and thresholds are for 0 K, with the same unscaled zero-point energies. Vertical ones have none. An affinity is positive where the anion lies below the neutral.", "neutrals_whose_search_was_refined_in_PBE0-D3(BJ)_in_dft": ["NbF4(NEtMe)", "NbF4", "NEtMe"]}, "checks_against_measurements": ["On 24 measured vertical ionisation energies of transition metals' compounds (d⁰ and d¹⁰ halides and oxides, metallocenes and two carbonyls), ωB97M-V is off by a mean of 0.22 eV (2.3%), which passes the limit of 5% that was set beforehand, as do its trends. It had no case like this one, so this counts as unchecked.", "On 23 measured adiabatic ionisation energies of transition metals' compounds (small oxides, carbonyls, Cp compounds and three monofluorides), ωB97M-V is off by a mean of 0.22 eV (2.9%), which passes the limit of 5% that was set beforehand, as do its trends. It had no case like this one, so this counts as unchecked.", "On 36 measured adiabatic electron affinities of transition metals' compounds (mostly oxides and carbonyls, with only two halides), ωB97M-V is off by a mean of 0.20 eV (9.8%), which passes the limit of 12% that was set beforehand, as do its trends. It had no case like this one, so this counts as unchecked.", "On 14 measured vertical detachment energies (two thirds of them of metal halides' closed-shell anions), ωB97M-V is off by a mean of 0.13 eV (2.7%), but that is too few to judge. It gave no value for 1 more. Its mean signed error is -2.0%, and its largest is 0.22 eV. Its differences between related molecules are 17% off, and 5 of the 5 that are clearly not zero have the right sign. The other methods' mean errors are PBE0-D3(BJ) 11.1% on 14, r²SCAN-D4 15.0% on 14, B2GP-PLYP-D3(BJ) 5.4% on 14, CCSD(T) 1.2% on 14.", "On 16 measured thresholds of dissociative ionisation (of halomethanes, three hydrides and three carbonyls), ωB97M-V is off by a mean of 0.25 eV (2.1%), which passes the limit of 3% that was set beforehand, as do its trends. It had no case like this one, so this counts as unchecked.", "Vertical affinities and the other thresholds have no check of their own."], "check_of_the_search": "120 of these molecules, of up to 25 atoms, were drawn at random and calculated again from other starts, with twice the search. Of 63 main-group ones, 59 kept their ionisation energies and adiabatic affinity within 0.05 eV (about 0.5% of an ionisation energy), and in 1 a value changed by over 0.2 eV or only one search found the ion. Of 57 with a transition metal, 54 kept their ionisation energies and adiabatic affinity within 0.05 eV (about 0.5% of an ionisation energy), and in none a value changed by over 0.2 eV or only one search found the ion.", "check_in_a_second_code": "Psi4 1.11 repeated ωB97M-V's single points for 56 small molecules drawn at random, from its own first guess and with no search for the electronic state. Of 99 adiabatic ionisation energies and affinities, 88 agree within 0.02 eV (about 0.2% of an ionisation energy, or 1% of an affinity), and 9 differ by over 0.1 eV. In 8 of those Psi4's total energies are the higher, as they would be if it stopped in a higher state. The median difference is 0.3 meV. ", "doubts": ["Some of these results are doubtful; see the notes after them."], "ionisation": {"vertical_ionisation_energy": {"eV": {"ωB97M-V": 9.94, "PBE0-D3(BJ)": 9.8, "r²SCAN-D4": 9.6, "B2GP-PLYP-D3(BJ)": 10.02}, "agreement": "They agree on its sign, and span 0.42 eV (4% of ωB97M-V's).", "of_which_eV": {"spin–orbit": 0.0}}, "adiabatic_ionisation_energy": {"eV": {"ωB97M-V": 8.73, "PBE0-D3(BJ)": 8.6, "r²SCAN-D4": 8.47, "B2GP-PLYP-D3(BJ)": 8.82}, "agreement": "They agree on its sign, and span 0.35 eV (4% of ωB97M-V's).", "of_which_eV": {"zero-point": -0.04, "spin–orbit": 0.0}}, "the_ion's_relaxation_from_the_neutral's_structure_in_ωB97M-V_eV": -1.18, "the_orbital_that_is_emptied_in_ωB97M-V": {"percent_on": {"N 2p": 59, "H 1s": 12, "Nb 4d": 10, "C 2p": 10, "F 2p": 7}, "rms_radius_Å": 1.7, "without_that_electron_it_is_a": "doublet"}}, "attachment": {"vertical_electron_affinity": {"eV": {"ωB97M-V": 0.77, "PBE0-D3(BJ)": 0.69, "r²SCAN-D4": 0.55, "B2GP-PLYP-D3(BJ)": 0.59}, "agreement": "They agree on its sign, and span 0.22 eV (29% of ωB97M-V's).", "of_which_eV": {"spin–orbit": 0.0}}, "adiabatic_electron_affinity": {"eV": {"ωB97M-V": 1.69, "PBE0-D3(BJ)": 1.53, "r²SCAN-D4": 1.32, "B2GP-PLYP-D3(BJ)": 1.53}, "agreement": "They agree on its sign, and span 0.37 eV (22% of ωB97M-V's).", "of_which_eV": {"zero-point": 0.06, "spin–orbit": 0.0}}, "anion's_vertical_detachment_energy": {"eV": {"ωB97M-V": 2.24, "PBE0-D3(BJ)": 2.1, "r²SCAN-D4": 1.77, "B2GP-PLYP-D3(BJ)": 2.0}, "agreement": "They agree on its sign, and span 0.47 eV (21% of ωB97M-V's).", "of_which_eV": {"spin–orbit": 0.0}}, "the_ion's_relaxation_from_the_neutral's_structure_in_ωB97M-V_eV": -0.87, "the_extra_electron's_orbital_in_the_relaxed_anion_in_ωB97M-V": {"percent_on": {"Nb 4d": 75, "F 2p": 15, "beyond the free atoms' filled and partly filled shells": 7}, "rms_radius_Å": 1.4, "without_that_electron_it_is_a": "singlet"}}, "breaking": {"a_threshold_is": "The least energy that an electron has to bring, for two parts at rest in their lowest forms. An ion can appear later than that, since no barrier or rate of breaking is calculated, and attachment happens only at the molecule's resonances, which aren't calculated either. A negative threshold means that the step gives out energy. To break a bond into neutrals or an ion pair, an electron usually has to excite the molecule first, which can take several eV more than the energy given. Only the breaks that are listed were calculated, and another, such as one within a ligand or the loss of H2 or HX, may need less.", "breaks": [{"parts": [{"species": "NbF3(NEtMe)", "name": "(ethylmethylamido)trifluoroniobium", "spins": {"NbF3(NEtMe)": "doublet", "NbF3(NEtMe)⁺": "singlet", "NbF3(NEtMe)⁻": "singlet"}, "in_ωB97M-V_eV": {"adiabatic ionisation energy": 6.89, "adiabatic electron affinity": 0.9}}, {"species": "F", "name": "fluorine atom", "spins": {"F": "doublet", "F⁺": "triplet", "F⁻": "singlet"}, "in_ωB97M-V_eV": {"adiabatic ionisation energy": 17.43, "adiabatic electron affinity": 3.34}}], "thresholds": [{"bond dissociation energy at 0 K": "NbF4(NEtMe) → NbF3(NEtMe) + F", "eV": {"ωB97M-V": 5.21, "PBE0-D3(BJ)": 5.14, "r²SCAN-D4": 5.49, "B2GP-PLYP-D3(BJ)": 5.31}, "agreement": "They agree on its sign, and span 0.35 eV (7% of ωB97M-V's).", "of_which_eV": {"zero-point": -0.09, "spin–orbit": 0.0}}, {"dissociative ionisation": "e⁻ + NbF4(NEtMe) → NbF3(NEtMe)⁺ + F + 2 e⁻", "eV": {"ωB97M-V": 12.1, "PBE0-D3(BJ)": 11.93, "r²SCAN-D4": 12.09, "B2GP-PLYP-D3(BJ)": 12.02}, "agreement": "They agree on its sign, and span 0.17 eV (1% of ωB97M-V's).", "of_which_eV": {"zero-point": -0.05, "spin–orbit": 0.0}, "dissociation_energy_of_NbF4(NEtMe)⁺_into_these_in_ωB97M-V_eV": 3.37}, {"dissociative ionisation": "e⁻ + NbF4(NEtMe) → NbF3(NEtMe) + F⁺ + 2 e⁻", "eV": {"ωB97M-V": 22.64, "PBE0-D3(BJ)": 22.57, "r²SCAN-D4": 23.01, "B2GP-PLYP-D3(BJ)": 22.68}, "agreement": "They agree on its sign, and span 0.44 eV (2% of ωB97M-V's).", "of_which_eV": {"zero-point": -0.09, "spin–orbit": 0.0}, "dissociation_energy_of_NbF4(NEtMe)⁺_into_these_in_ωB97M-V_eV": 13.91}, {"dissociative attachment": "e⁻ + NbF4(NEtMe) → NbF3(NEtMe)⁻ + F", "eV": {"ωB97M-V": 4.31, "PBE0-D3(BJ)": 4.56, "r²SCAN-D4": 4.86, "B2GP-PLYP-D3(BJ)": 4.51}, "agreement": "They agree on its sign, and span 0.55 eV (13% of ωB97M-V's).", "of_which_eV": {"zero-point": -0.12, "spin–orbit": -0.01}, "dissociation_energy_of_NbF4(NEtMe)⁻_into_these_in_ωB97M-V_eV": 6.01}, {"dissociative attachment": "e⁻ + NbF4(NEtMe) → NbF3(NEtMe) + F⁻", "eV": {"ωB97M-V": 1.87, "PBE0-D3(BJ)": 1.92, "r²SCAN-D4": 2.2, "B2GP-PLYP-D3(BJ)": 1.95}, "agreement": "They agree on its sign, and span 0.33 eV (18% of ωB97M-V's).", "of_which_eV": {"zero-point": -0.09, "spin–orbit": 0.0}, "dissociation_energy_of_NbF4(NEtMe)⁻_into_these_in_ωB97M-V_eV": 3.57}, {"ion pair": "e⁻ + NbF4(NEtMe) → NbF3(NEtMe)⁺ + F⁻ + e⁻", "eV": {"ωB97M-V": 8.77, "PBE0-D3(BJ)": 8.71, "r²SCAN-D4": 8.81, "B2GP-PLYP-D3(BJ)": 8.67}, "agreement": "They agree on its sign, and span 0.14 eV (2% of ωB97M-V's).", "of_which_eV": {"zero-point": -0.05, "spin–orbit": 0.0}}]}, {"parts": [{"species": "NbF4", "name": "niobium tetrafluoride", "spins": {"NbF4": "doublet", "NbF4⁺": "singlet", "NbF4⁻": "singlet"}, "in_ωB97M-V_eV": {"adiabatic ionisation energy": 8.25, "adiabatic electron affinity": 1.66}}, {"species": "NEtMe", "name": "ethylmethylaminyl radical", "spins": {"NEtMe": "doublet", "NEtMe⁺": "singlet", "NEtMe⁻": "singlet"}, "in_ωB97M-V_eV": {"adiabatic ionisation energy, to NEtMe⁺ (rearranged)": 5.19, "adiabatic electron affinity": 0.57}, "notes": ["NEtMe⁺ has 1 stretched or broken C–H bond (1.97 Å) and 1 new N–H contact at a bonding distance (1.02 Å).", "In the search's def2-SVP, the lowest form with the neutral's bonds is a triplet 3.6 eV higher, which may not be a minimum."]}], "thresholds": [{"bond dissociation energy at 0 K": "NbF4(NEtMe) → NbF4 + NEtMe", "eV": {"ωB97M-V": 2.98, "PBE0-D3(BJ)": 2.97, "r²SCAN-D4": 3.07, "B2GP-PLYP-D3(BJ)": 3.24}, "agreement": "They agree on its sign, and span 0.27 eV (9% of ωB97M-V's).", "of_which_eV": {"zero-point": -0.15, "spin–orbit": 0.0}}, {"dissociative ionisation": "e⁻ + NbF4(NEtMe) → NbF4⁺ + NEtMe + 2 e⁻", "eV": {"ωB97M-V": 11.23, "PBE0-D3(BJ)": 11.16, "r²SCAN-D4": 11.07, "B2GP-PLYP-D3(BJ)": 11.4}, "agreement": "They agree on its sign, and span 0.33 eV (3% of ωB97M-V's).", "of_which_eV": {"zero-point": -0.11, "spin–orbit": 0.0}, "dissociation_energy_of_NbF4(NEtMe)⁺_into_these_in_ωB97M-V_eV": 2.5}, {"dissociative ionisation": "e⁻ + NbF4(NEtMe) → NbF4 + NEtMe⁺ (rearranged) + 2 e⁻", "eV": {"ωB97M-V": 8.17, "PBE0-D3(BJ)": 8.25, "r²SCAN-D4": 8.43, "B2GP-PLYP-D3(BJ)": 8.41}, "agreement": "They agree on its sign, and span 0.26 eV (3% of ωB97M-V's).", "of_which_eV": {"zero-point": -0.02, "spin–orbit": 0.0}, "dissociation_energy_of_NbF4(NEtMe)⁺_into_these_in_ωB97M-V_eV": -0.56}, {"dissociative attachment": "e⁻ + NbF4(NEtMe) → NbF4⁻ + NEtMe", "eV": {"ωB97M-V": 1.32, "PBE0-D3(BJ)": 1.6, "r²SCAN-D4": 1.74, "B2GP-PLYP-D3(BJ)": 1.65}, "agreement": "They agree on its sign, and span 0.42 eV (32% of ωB97M-V's).", "of_which_eV": {"zero-point": -0.18, "spin–orbit": -0.01}, "dissociation_energy_of_NbF4(NEtMe)⁻_into_these_in_ωB97M-V_eV": 3.01}, {"dissociative attachment": "e⁻ + NbF4(NEtMe) → NbF4 + NEtMe⁻", "eV": {"ωB97M-V": 2.41, "PBE0-D3(BJ)": 2.48, "r²SCAN-D4": 2.57, "B2GP-PLYP-D3(BJ)": 2.67}, "agreement": "They agree on its sign, and span 0.26 eV (11% of ωB97M-V's).", "of_which_eV": {"zero-point": -0.23, "spin–orbit": 0.0}, "dissociation_energy_of_NbF4(NEtMe)⁻_into_these_in_ωB97M-V_eV": 4.11}, {"ion pair": "e⁻ + NbF4(NEtMe) → NbF4⁻ + NEtMe⁺ (rearranged) + e⁻", "eV": {"ωB97M-V": 6.51, "PBE0-D3(BJ)": 6.88, "r²SCAN-D4": 7.11, "B2GP-PLYP-D3(BJ)": 6.82}, "agreement": "They agree on its sign, and span 0.60 eV (9% of ωB97M-V's).", "of_which_eV": {"zero-point": -0.05, "spin–orbit": -0.01}}]}], "notes": ["In ωB97M-V the lowest dissociative ionisation here is e⁻ + NbF4(NEtMe) → NbF4 + NEtMe⁺ (rearranged) + 2 e⁻, at 8.17 eV. It's the lowest in the other methods too.", "Of the thresholds given, the lowest whose ion keeps its own bonds is e⁻ + NbF4(NEtMe) → NbF4⁺ + NEtMe + 2 e⁻, at 11.23 eV.", "In ωB97M-V the form found of NbF4(NEtMe)⁺ lies 0.56 eV above NbF4 and NEtMe⁺ (rearranged), so it's at best metastable, and a loose complex of those would be lower.", "In ωB97M-V the lowest dissociative attachment here is e⁻ + NbF4(NEtMe) → NbF4⁻ + NEtMe, at 1.32 eV. It's the lowest in the other methods too."]}, "structures": [{"species": "NbF4(NEtMe)", "spin": "singlet", "in_ωB97X-D3(BJ)": {"parts": [{"part": "Nb", "count": 1, "Hirshfeld_charge_e": 1.02}, {"part": "F", "count": 2, "distances_Å": {"Nb–F": 1.869}, "Hirshfeld_charge_e": -0.27}, {"part": "F", "count": 2, "distances_Å": {"Nb–F": 1.888}, "Hirshfeld_charge_e": -0.28}, {"part": "NEtMe", "count": 1, "distances_Å": {"Nb–N": 1.897}, "Hirshfeld_charge_e": 0.07}], "angles_degrees": {"F–Nb–F": [86, 88, 140, 162], "F–Nb–N": [99, 110]}, "zero_point_energy_eV": 3.279, "atoms_Å": "Nb 0.000 0.000 0.000; F -0.915 -1.354 0.907; F -0.541 1.124 1.417; F 1.655 0.868 0.031; F 0.880 -1.339 -0.992; C -2.692 2.580 -0.925; C -2.489 1.077 -1.083; N -1.093 0.722 -1.372; C -0.600 0.987 -2.718; H -2.433 3.124 -1.845; H -2.069 2.963 -0.102; H -3.746 2.796 -0.691; H -3.118 0.667 -1.892; H -2.793 0.560 -0.158; H 0.440 0.643 -2.815; H -0.629 2.065 -2.945; H -1.212 0.444 -3.458"}}, {"species": "NbF4(NEtMe)⁺", "spin": "doublet", "⟨S²⟩_in_ωB97M-V": 0.76, "starts_relaxed": {"by the learned potential": 28, "by DFT": 3}, "in_ωB97X-D3(BJ)": {"parts": [{"part": "Nb", "count": 1, "Hirshfeld_charge_e": 1.17, "Hirshfeld_spin": 0.0}, {"part": "F", "count": 2, "distances_Å": {"Nb–F": 1.807}, "Hirshfeld_charge_e": -0.16, "Hirshfeld_spin": 0.0}, {"part": "F", "count": 2, "distances_Å": {"Nb–F": 1.847}, "Hirshfeld_charge_e": -0.2, "Hirshfeld_spin": 0.03}, {"part": "NEtMe", "count": 1, "distances_Å": {"Nb–N": 2.153}, "Hirshfeld_charge_e": 0.55, "Hirshfeld_spin": 0.95}], "angles_degrees": {"F–Nb–F": [95, 98, 114, 154], "F–Nb–N": [78, 115, 131]}, "zero_point_energy_eV": 3.239, "atoms_Å": "Nb 0.000 0.000 0.000; F -0.178 1.545 0.921; F 0.500 -1.018 1.458; F 0.266 0.806 -1.642; F -1.562 -0.822 -0.366; C 2.963 0.852 0.304; C 3.058 -0.483 -0.420; N 1.753 -1.013 -0.733; C 1.644 -2.169 -1.585; H 2.466 1.618 -0.315; H 2.460 0.755 1.282; H 3.968 1.237 0.523; H 3.575 -1.248 0.194; H 3.631 -0.411 -1.364; H 1.718 -1.829 -2.637; H 2.467 -2.875 -1.391; H 0.674 -2.672 -1.450"}}, {"species": "NbF4(NEtMe)⁻", "spin": "doublet", "⟨S²⟩_in_ωB97M-V": 0.75, "starts_relaxed": {"by the learned potential": 28, "by DFT": 3}, "in_ωB97X-D3(BJ)": {"parts": [{"part": "Nb", "count": 1, "Hirshfeld_charge_e": 0.77, "Hirshfeld_spin": 0.82}, {"part": "F", "count": 2, "distances_Å": {"Nb–F": 1.918}, "Hirshfeld_charge_e": -0.34, "Hirshfeld_spin": 0.01}, {"part": "F", "count": 2, "distances_Å": {"Nb–F": 2.001}, "Hirshfeld_charge_e": -0.38, "Hirshfeld_spin": 0.06}, {"part": "NEtMe", "count": 1, "distances_Å": {"Nb–N": 1.985}, "Hirshfeld_charge_e": -0.33, "Hirshfeld_spin": 0.05}], "angles_degrees": {"F–Nb–F": [89, 90, 136, 176], "F–Nb–N": [91, 92, 112]}, "zero_point_energy_eV": 3.221, "atoms_Å": "Nb 0.000 0.000 0.000; F -0.302 -1.854 0.387; F -1.303 0.495 1.435; F 1.178 1.373 0.641; F 1.383 -0.528 -1.344; C -2.480 2.803 -1.062; C -2.520 1.273 -1.123; N -1.222 0.674 -1.411; C -0.895 0.698 -2.827; H -2.115 3.240 -2.006; H -1.803 3.121 -0.254; H -3.482 3.220 -0.860; H -3.253 0.950 -1.893; H -2.875 0.893 -0.154; H 0.089 0.238 -2.989; H -0.863 1.729 -3.235; H -1.647 0.136 -3.421"}}], "notes_on_the_results": {"doubts": ["ωB97M-V lies 0.31 eV outside the other functionals' range for e⁻ + NbF4(NEtMe) → NbF4⁻ + NEtMe⁺ (rearranged) + e⁻, so the main value is unsure. In smaller compounds of transition metals where it did so, CCSD(T) usually lay towards the others."]}, "run_times": ["ωB97X-D3(BJ) relaxations of a neutral species, with its vibrations, and its single points in four functionals and with spin–orbit coupling, and its ions at that structure, its Hartree–Fock orbitals and its dipole in small fields, in PySCF, 2 runs (16 to 17 atoms): 1,726 to 1,937 s each on 8 vCPUs (AMD EPYC).", "search over the ions' shapes, conformers and spins, with the learned potential OrbMol-v2, 4 runs (5 to 17 atoms): 22 to 121 s each on 4 vCPUs (AMD EPYC, Intel Xeon).", "ωB97X-D3(BJ) relaxations of a cation, with its vibrations, and its single points in four functionals and with spin–orbit coupling, in PySCF, 2 runs (16 to 17 atoms): 701 to 1,336 s each on 8 vCPUs (AMD EPYC, Intel Xeon).", "ωB97X-D3(BJ) relaxations of an anion, with its vibrations, and its single points in four functionals and with spin–orbit coupling, in PySCF, 2 runs (16 to 17 atoms): 2,465 to 2,910 s each on 8 vCPUs (AMD EPYC).", "search over shapes, conformers and spins, with the learned potential OrbMol-v2 (16 atoms): 37 s on 4 vCPUs (AMD EPYC).", "ωB97X-D3(BJ) relaxations of a neutral species, with its vibrations, and its single points in four functionals and with spin–orbit coupling, and its ions at that structure, its Hartree–Fock orbitals and its dipole in small fields, in PySCF, 3 runs (1 to 12 atoms): 14 to 809 s each on 4 vCPUs (AMD EPYC).", "ωB97X-D3(BJ) relaxations of a cation, with its vibrations, and its single points in four functionals and with spin–orbit coupling, in PySCF, 3 runs (1 to 12 atoms): 10 to 528 s each on 4 vCPUs (AMD EPYC).", "ωB97X-D3(BJ) relaxations of an anion, with its vibrations, and its single points in four functionals and with spin–orbit coupling, in PySCF, 3 runs (1 to 12 atoms): 13 to 918 s each on 4 vCPUs (AMD EPYC)."]}